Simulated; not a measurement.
{"formula": "Ca2LaCu2Zn2Si4", "space_group": "Immm", "property": "plasma frequency and Fermi velocity", "method": {"name": "r²SCAN", "program": "The DFT code and BoltzTraP2 26.3.1", "known_error": "In our tests on 28 metals, its plasma frequencies missed the measured ones by 13% in the median and were mostly too high, most of all in the magnets Fe and FeSn, at 1.7 and 2.6 times the measured."}, "notes": ["BoltzTraP2 interpolated the bands from 1149 irreducible k-points. The sums over the Fermi surface are at 300 K, without spin–orbit coupling. The plasma frequency is Drude's, unscreened. All electrons are taken to have one mean free path λ, which isn't calculated. Correlations that make electrons heavier are left out."], "structure": {"cell": {"a": 4.133, "b": 4.192, "c": 24.497}, "sites": [["Ca", "4i", 0, 0, 0.1462], ["La", "2b", 0, 0.5, 0.5], ["Cu", "4i", 0, 0, 0.4048], ["Zn", "4j", 0.5, 0, 0.2504], ["Si", "4i", 0, 0, 0.3105], ["Si", "4j", 0.5, 0, 0.4503]], "relaxed_in": "r²SCAN", "starting_structure": "a calculated one from the Open Quantum Materials Database"}, "values": {"plasma_frequency_eV": 3.06, "rms_fermi_velocity_1e5_m_per_s": 4.76, "resistivity_times_mean_free_path_1e-16_ohm_m2": 28.7, "lowest_plasma_frequency_eV": 2.18, "highest_plasma_frequency_eV": 3.44, "resistivity_times_mean_free_path_along_best_axis_1e-16_ohm_m2": 21.8, "resistivity_times_mean_free_path_along_worst_axis_1e-16_ohm_m2": 54.5}, "ground_state": {"method": "r²SCAN", "program": "dft", "energy_above_hull_meV_per_atom": 57, "magnetic_order": "none"}, "notes_on_the_results": {"notes": ["The plasma frequency is 3.44 eV along a, 3.39 along b and 2.18 along c, with a root mean square of 3.06. On their own k-mesh, these sums have 0.30 states per eV and atom at the Fermi level.", "The resistivity times λ is 21.8 × 10⁻¹⁶ Ω m² along b, 24.9 along a and 54.5 along c, with a harmonic mean of 28.7."]}, "run_times": {"this_property": ["r²SCAN single point with band energies, 7 runs (11 atoms, 200 k-points): from 10 s (bands at 82 k-points) to 19 s (bands at 507 k-points) on 16 vCPUs (AMD EPYC), summing to 1.8 min.", "BoltzTraP2, band interpolation and Boltzmann transport, 4 runs (11 atoms): from 5 s (7 bands, 82 irreducible k-points) to 9 s (7 bands, 1,149 irreducible k-points) on 4 vCPUs (AMD EPYC), summing to 25 s.", "Together these used 30 vCPU-minutes."]}}